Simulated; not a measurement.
{"title": "Be (adatom) + In (top layer) → Be (top layer) + In (adatom), on InN(10-10), with its path", "sort": "an adatom's exchange into the top layer", "process": "epitaxy on InN from the vapour, or its doping, pretreatment or contamination", "equation": "Be (adatom) + In (top layer) → Be (top layer) + In (adatom)", "surface": "InN(10-10): the unreconstructed m-plane. It is clean. Before the step it holds one adatom, in the lowest place that was found outside the top layer. The displaced atom ends wherever the lowest path that was found leaves it, which needn't be its own lowest place.", "series": [{"series": "an adatom's exchange into the top layer, as the dopant changes (its sublattice: cation sites; crystal: InN; face: (10-10); cover: none)", "what_changes": "the dopant", "here": "Be"}, {"series": "an adatom's exchange into the top layer, as the crystal changes (dopant: Be; its sublattice: cation sites; face: (10-10); cover: none)", "what_changes": "the crystal", "here": "InN"}, {"series": "an adatom's exchange into the top layer, as the face changes (dopant: Be; its sublattice: cation sites; crystal: InN; cover: none)", "what_changes": "the face", "here": "(10-10)"}], "method": {"slab": "The slab has 6 atomic layers, and was built at the bulk's r²SCAN+rVV10 lattice constants. Its lowest two layers are held, as is the underside's ending of H. The top's reconstruction and cover were chosen, and weren't tested against others. For this record DFT relaxed all but the 48 held atoms of the slab's 113 (BeIn₄₈N₄₈H₁₆), in a periodic cell of 14.15 by 11.41 Å at 90° (1.61 nm²) that is 22.5 Å high.", "dft": "Plane-wave PAW DFT in our DFT code, with a cutoff of 510 eV (around which the plane waves fade out), a 2×2 mesh of k-points shifted from Γ by 0.5 and 0.5 of a step, Gaussian smearing of 0.02 eV and a dipole correction. Structures were converged on r²SCAN+rVV10's own forces, to 0.03 eV/Å unless a doubt says otherwise, by our optimiser, in which a learned potential only chooses the next point. Each energy is then a single point with a search for lower electronic states, magnetic ones included. The values in HSE06-D3(BJ), rev-vdW-DF2 and RPBE are such single points on r²SCAN+rVV10's structures, and not those methods' own minima or saddles. RPBE has no dispersion term, so can put a state that dispersion binds, as it does a large adsorbed molecule, far too high.", "search": "Paths were searched with the potential PET-MAD (PET-MAD-S 1.6, learned from r²SCAN without spin), with D3(BJ) added. It relaxed 28 chains of images to 7 given ends, and found 27 paths, repeats included. DFT's path ran on past the finished exchange, to an end that was little or no lower, and that tail is left out. 4 of the lowest paths were then tried in DFT. The record gives one that runs downhill from the gas if there is one, and otherwise the lowest, preferring those without side reactions. Each saddle has a negative curvature in DFT, and was followed down on both sides. A lower path, or another reaction altogether, may exist.", "zero_point_terms": "They are harmonic, from the vibrations of 6 atoms at and around the reacting bonds, with all the others held. Each is for r²SCAN+rVV10's own states, and needn't suit a method whose value is between others.", "warnings": "The optimiser's points go through the program's interface for dynamics, which can warn of a trajectory's energy whenever the search jumps to an unrelated structure. A real change of electronic state at a given structure shows against its single point, and is then listed as a doubt."}, "known_errors": ["This sort of step hasn't been checked against measurements. Where 17 of our saddles' energies from the gas were set against experiments, mostly for small molecules on silicon and metals, r²SCAN+rVV10 was off by 0.38 eV on average (70% of their mean size), and too low in 16. On the same structures the error was 0.30 eV (55%) in rev-vdW-DF2, 0.28 eV (51%) in RPBE.", "In 94 random steps of this kind, a second search with two to four times the tries found a path more than 0.1 eV lower, or one with no barrier, in 6, where barriers averaged 1.0 eV. Six slower ones hadn't ended, and neither search can find a mechanism that wasn't among its routes.", "On our structures, mostly of non-metals, VASP's single points repeated 133 of r²SCAN+rVV10's barriers to 0.008 eV on average (1% of their mean size), and 159 reaction energies to 0.012 eV (1%). A finer k-mesh moved such values by under 0.01 eV on average (under 1%), and by 0.17 eV at most.", "Energies are electronic ones, extrapolated to no smearing, with no zero-point, thermal or entropy terms and no spin–orbit coupling. They hold for this slab and coverage, and the slab's size wasn't varied for this case."], "doubts": ["Some of these results are doubtful; see the notes after them."], "reacting_bonds": {"site_and_mechanism": "the Be adatom takes a top In atom's place, and pushes it out onto the surface"}, "outcome": "Two saddles were found on the path.", "values": [{"quantity": "barrier", "definition": "The energy of saddle 1 less that of the surface before the step. It's the path's largest rise from a minimum to a later saddle.", "eV": {"r²SCAN+rVV10": 0.67, "HSE06-D3(BJ)": 0.64, "rev-vdW-DF2": 0.74, "RPBE": 0.79}, "agreement": "The slab's 3 methods with dispersion span 0.10 eV, or 15% of r²SCAN+rVV10's value.", "zero_point_term_to_add_eV": {"r²SCAN+rVV10": -0.02}}, {"quantity": "reverse barrier", "definition": "The energy of saddle 1 less that of the path's end. It's the largest such rise on the way back from the path's end.", "eV": {"r²SCAN+rVV10": 2.17, "HSE06-D3(BJ)": 2.34, "rev-vdW-DF2": 2.31, "RPBE": 2.52}, "agreement": "The slab's 3 methods with dispersion span 0.17 eV, or 8% of r²SCAN+rVV10's value.", "zero_point_term_to_add_eV": {"r²SCAN+rVV10": -0.03}}, {"quantity": "reaction energy", "definition": "The energy of the path's end less that of the surface before the step. It's negative where the step releases energy. The product is the minimum in which this path ends, and may not be the lowest.", "eV": {"r²SCAN+rVV10": -1.5, "HSE06-D3(BJ)": -1.7, "rev-vdW-DF2": -1.57, "RPBE": -1.74}, "agreement": "The slab's 3 methods with dispersion agree on the sign, and span 0.20 eV, or 13% of r²SCAN+rVV10's value. RPBE, without dispersion, has the same sign as r²SCAN+rVV10.", "zero_point_term_to_add_eV": {"r²SCAN+rVV10": 0.01}}], "rate_constants": {"about": "log₁₀ of rates in s⁻¹ over one saddle at one site, by harmonic transition-state theory. Each takes its method's energies, and r²SCAN+rVV10's quantum vibrations of the atoms that the zero-point terms cover, with those under 50 cm⁻¹ raised to that. The spread is that of the methods with dispersion. It isn't the whole error, since tunnelling, other paths, anharmonic motion and the other atoms' entropy are left out. None is given where a barrier is too low for the theory, or from a molecule that the method binds by under 3kT. They haven't been checked against measurements, and aren't rates of growth or etching.", "tables": [{"of": "From the surface before the step over saddle 1.", "rates": [{"celsius": 400, "log10_per_second": {"r²SCAN+rVV10": 7.9, "HSE06-D3(BJ)": 8.2, "rev-vdW-DF2": 7.4, "RPBE": 7.0}, "spread_in_decades": 0.8}, {"celsius": 550, "log10_per_second": {"r²SCAN+rVV10": 8.8, "HSE06-D3(BJ)": 9.0, "rev-vdW-DF2": 8.4, "RPBE": 8.1}, "spread_in_decades": 0.6}, {"celsius": 700, "log10_per_second": {"r²SCAN+rVV10": 9.5, "HSE06-D3(BJ)": 9.6, "rev-vdW-DF2": 9.1, "RPBE": 8.9}, "spread_in_decades": 0.5}]}, {"of": "Backwards from the path's end over saddle 1.", "rates": [{"celsius": 400, "log10_per_second": {"r²SCAN+rVV10": -3.5, "HSE06-D3(BJ)": -4.8, "rev-vdW-DF2": -4.5, "RPBE": -6.1}, "spread_in_decades": 1.3}, {"celsius": 550, "log10_per_second": {"r²SCAN+rVV10": -0.5, "HSE06-D3(BJ)": -1.6, "rev-vdW-DF2": -1.4, "RPBE": -2.7}, "spread_in_decades": 1.1}, {"celsius": 700, "log10_per_second": {"r²SCAN+rVV10": 1.5, "HSE06-D3(BJ)": 0.6, "rev-vdW-DF2": 0.8, "RPBE": -0.3}, "spread_in_decades": 0.9}]}]}, "notes": ["HSE06-D3(BJ)'s values are less sure, since the program warned of the surface before the step (gap may close)."], "states": {"about": "All of these are r²SCAN+rVV10's, unless a key names another method. An atom's number is its place in the cell, and a bonded neighbour is any atom within about 1.3 times the sum of the covalent radii, which at a saddle can be a mere contact. Energies count from the surface before the step, with any arriving gas far away. An imaginary wavenumber is from DFT's curvature along a direction that the optimiser's model gave, so its size is a lower limit. A slab's gap and edges are those of the whole thin slab at its k-points, surface states and underside included, so they aren't the material's own. Those points omit Γ, so they can overstate even the slab's gap, and serve only to compare states. The dipole is the whole cell's, and is positive where its positive end is on top.", "in_order": [{"state": "the surface before the step", "is": "a minimum", "energy_eV": 0.0, "bonded_neighbours_Å": {"In3": "N24 2.11, N23 2.11, N7 2.17", "Be113": "N6 1.59, N7 1.59"}, "bader_charges_e": {"In3": 1.31, "Be113": 1.65}, "gap_eV": {"r²SCAN+rVV10": 0.6, "HSE06-D3(BJ)": 0.72}, "band_edges_from_the_vacuum_eV": {"r²SCAN+rVV10": {"highest_filled": -4.25, "lowest_empty": -3.65}, "HSE06-D3(BJ)": {"highest_filled": -4.12, "lowest_empty": -3.4}}, "dipole_e_Å": 0.8}, {"state": "the path's start", "is": "a minimum", "energy_eV": 0.0}, {"state": "saddle 1", "is": "a saddle", "energy_eV": 0.67, "imaginary_wavenumber_per_cm": 191, "bonded_neighbours_Å": {"In3": "N24 2.14, N23 2.27, N7 2.30", "Be113": "N7 1.60, N6 1.65, N23 2.15"}, "bader_charges_e": {"In3": 0.98, "Be113": 1.69}, "gap_eV": {"r²SCAN+rVV10": 0.51, "HSE06-D3(BJ)": 0.53}, "dipole_e_Å": 0.64, "other_bonds_since_the_reactants": "N23–Be113 formed"}, {"state": "intermediate 1", "is": "a minimum", "energy_eV": 0.52, "other_bonds_since_the_reactants": "N23–Be113 formed"}, {"state": "saddle 2", "is": "a saddle", "energy_eV": 0.6, "imaginary_wavenumber_per_cm": 105, "bonded_neighbours_Å": {"In3": "N24 2.25, N7 2.46", "Be113": "N7 1.56, N23 1.62, N6 2.12"}, "bader_charges_e": {"In3": 0.7, "Be113": 1.7}, "gap_eV": {"r²SCAN+rVV10": 0.73, "HSE06-D3(BJ)": 1.09}, "dipole_e_Å": 0.54, "other_bonds_since_the_reactants": "N23–Be113 formed, and In3–N23 and N6–Be113 parted"}, {"state": "the path's end", "is": "a minimum", "energy_eV": -1.5, "bonded_neighbours_Å": {"In3": "N7 2.23, In28 3.10, In4 3.52", "Be113": "N7 1.67, N23 1.72, N24 1.73"}, "bader_charges_e": {"In3": 0.61, "Be113": 1.72}, "gap_eV": {"r²SCAN+rVV10": 1.11, "HSE06-D3(BJ)": 1.63}, "dipole_e_Å": 0.59, "other_bonds_since_the_reactants": "N23–Be113 and N24–Be113 formed, and In3–N23, In3–N24 and N6–Be113 parted"}]}, "structures": {"about": "Positions in Å of the reacting groups and the atoms that hold them, with the vacuum along +z. The slab is periodic in its plane, so two bonded atoms may be printed a cell apart. The minima and saddles are r²SCAN+rVV10's.", "the path's start": "In3 8.81 2.86 14.69; In4 12.39 2.99 14.59; N6 5.61 4.99 14.98; N7 8.54 4.99 14.98; N23 7.07 2.12 13.73; N24 10.59 2.16 13.82; In28 10.53 5.65 13.99; Be113 7.07 4.92 15.60", "saddle 1": "In3 9.07 2.58 15.10; In4 12.38 2.97 14.60; N6 5.62 4.74 14.74; N7 8.58 4.79 14.72; N23 7.14 2.26 13.94; N24 10.66 2.09 13.76; In28 10.47 5.55 13.95; Be113 7.14 4.15 14.97", "saddle 2": "In3 9.39 2.56 15.60; In4 12.42 2.96 14.57; N6 5.57 4.72 14.63; N7 8.66 4.68 14.59; N23 7.10 2.25 13.89; N24 10.66 2.10 13.81; In28 10.50 5.50 13.89; Be113 7.43 3.72 14.48", "the path's end": "In3 10.01 4.68 16.57; In4 12.24 2.93 14.48; N6 5.34 4.98 14.82; N7 8.93 4.60 14.63; N23 7.35 2.23 13.81; N24 10.35 2.21 13.79; In28 10.58 5.62 13.68; Be113 8.86 2.98 14.18"}, "notes_on_the_results": {"doubts": ["In at least one state a carrier lies partly on the slab's held underside, so the energies may differ from a thick crystal's."]}, "run_times": ["relaxations with the learned potential PET-MAD and D3(BJ), 5 runs (113 atoms): 39 to 146 s each on 8 vCPUs (AMD EPYC).", "r²SCAN+rVV10 relaxation in our DFT code, with the learned potential PET-MAD choosing the steps, 7 runs (113 atoms): 84 to 218 s each on 16 vCPUs (AMD EPYC, Intel Xeon).", "r²SCAN+rVV10 single point in our DFT code, with a search for lower electronic states, 12 runs (113 atoms): 152 to 1,953 s each on 16 vCPUs (AMD EPYC, Intel Xeon).", "search for the step's paths with the learned potential PET-MAD and D3(BJ) (113 atoms): 3,303 s on 16 vCPUs (AMD EPYC).", "r²SCAN+rVV10 search for saddles and their ends in our DFT code, with the learned potential PET-MAD choosing the steps (113 atoms): 43,079 s on 16 vCPUs (Intel Xeon).", "rev-vdW-DF2 single point in our DFT code, with a search for lower electronic states (113 atoms): 202 s on 16 vCPUs (AMD EPYC).", "RPBE single point in our DFT code, with a search for lower electronic states (113 atoms): 232 s on 16 vCPUs (Intel Xeon).", "HSE06-D3(BJ) single point in our DFT code, with a search for lower electronic states (113 atoms): 1,459 s on 16 vCPUs (Intel Xeon).", "rev-vdW-DF2 single points on 3 structures in our DFT code, with a search for lower electronic states (113 atoms): 331 s on 16 vCPUs (AMD EPYC).", "RPBE single points on 3 structures in our DFT code, with a search for lower electronic states (113 atoms): 928 s on 16 vCPUs (Intel Xeon).", "HSE06-D3(BJ) single points on 3 structures in our DFT code, with a search for lower electronic states (113 atoms): 105 s on one H100.", "r²SCAN+rVV10 force constants by finite differences in our DFT code, 4 runs (113 atoms): 716 to 2,053 s each on 16 vCPUs (AMD EPYC, Intel Xeon)."]}